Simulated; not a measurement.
{"formula": "K2HAsO4·6H2O", "space_group": "Cc", "property": "band gap under pressure", "method": {"name": "r²SCAN, from cells of slightly less and more volume with the shape and atoms relaxed, at 0 K", "program": "dft", "known_error": "In our tests of r²SCAN on nine mostly stiff crystals without moments, the gap's dE/d ln V was on average 1.0 eV from the measured one and its dE/dP 7 meV per GPa, though a soft crystal's error per GPa can be many times that."}, "notes": ["The remaining notes are on the crystal's structure and ground state.", "The gap in r²SCAN is typically 20 to 30% too narrow, by our tests."], "values": {"gap_slope_with_pressure_meV_per_GPa": 137, "gap_slope_with_log_volume_eV": -3.36, "least_direct_gap_slope_with_log_volume_eV": -3.1, "hydrostatic_bulk_modulus_GPa": 24.6}, "structure": {"cell": {"a": 9.191, "b": 9.359, "c": 12.602, "beta": 94.16}, "sites": [["K", "4a", 0, 0.1312, 0], ["K", "4a", 0.1235, 0.2521, 0.7133], ["H", "4a", 0.0234, 0.0426, 0.2749], ["H", "4a", 0.0865, 0.2119, 0.4627], ["H", "4a", 0.158, 0.4565, 0.4626], ["H", "4a", 0.2085, 0.4835, 0.0776], ["H", "4a", 0.2255, 0.1249, 0.4848], ["H", "4a", 0.2642, 0.3293, 0.9481], ["H", "4a", 0.2855, 0.1393, 0.1616], ["H", "4a", 0.3038, 0.1367, 0.3339], ["H", "4a", 0.3362, 0.143, 0.0469], ["H", "4a", 0.3594, 0.2079, 0.8979], ["H", "4a", 0.3678, 0.4692, 0.2637], ["H", "4a", 0.3983, 0.0633, 0.64], ["H", "4a", 0.4267, 0.0346, 0.3831], ["As", "4a", 0.0802, 0.339, 0.2497], ["O", "4a", 0.026, 0.3651, 0.3735], ["O", "4a", 0.1303, 0.141, 0.5121], ["O", "4a", 0.1486, 0.1741, 0.237], ["O", "4a", 0.1866, 0.4701, 0.2107], ["O", "4a", 0.2373, 0.4944, 0.004], ["O", "4a", 0.2632, 0.2288, 0.9241], ["O", "4a", 0.3665, 0.1093, 0.1187], ["O", "4a", 0.3804, 0.1277, 0.3917], ["O", "4a", 0.4214, 0.1637, 0.6629], ["O", "4a", 0.4681, 0.4586, 0.295]], "relaxed_in": "r²SCAN", "starting_structure": "a calculated one from the Materials Project"}, "ground_state": {"method": "r²SCAN", "program": "dft", "energy_above_hull_meV_per_atom": 0, "band_gap_eV": 5.06, "magnetic_order": "none"}, "notes_on_the_results": {"notes": ["With 2% less and more volume (steps of 0.02 in ln V), and the shape and atoms relaxed, the pressure changes by +0.51 and −0.47 GPa, which is a bulk modulus of 24.6 GPa. Each 1% of volume changes a by 0.27%, b by 0.41% and c by 0.32%, and the angles too.", "The r²SCAN gap changes by +67 meV when squeezed and by −67 meV when stretched, so dE/d ln V is −3.36 eV and dE/dP is 136.9 meV per GPa.", "The least direct gap changes by +60 meV when squeezed and by −64 meV when stretched, so its dE/d ln V is −3.10 eV and its dE/dP is 126.1 meV per GPa."]}, "run_times": {"this_property": ["r²SCAN relaxation in a fixed cell, 9 runs (52 atoms, 72 k-points): from 25 s (2 steps) to 68 s (8 steps) on 16 vCPUs (AMD EPYC), summing to 7.2 min.", "r²SCAN single point with band energies, 3 runs (52 atoms, 18 k-points): from 29 s (bands at 46 k-points) to 37 s (bands at 50 k-points) on 16 vCPUs (AMD EPYC), summing to 98 s.", "Together these used 2.4 vCPU-hours."]}}